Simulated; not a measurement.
{"formula": "HfF4·3H2O", "space_group": "P2_1/c", "property": "effective masses", "method": {"name": "r²SCAN+rVV10 without spin–orbit coupling or phonons, as the bare bands' conductivity masses, averaged over each edge's carriers at 300 K", "program": "The DFT code and BoltzTraP2 26.3.1"}, "notes": ["A carrier's mass is the harmonic mean over directions.", "The distance to the next band is the least at one k-point, among the states within 0.1 eV of the edge.", "A density-of-states mass gives the effective density of states at 300 K, and can lie under the conductivity mass where a band isn't parabolic.", "Coordinates of k are in the reciprocal axes of the conventional cell.", "The remaining notes are on the crystal's structure and ground state.", "The gap in r²SCAN+rVV10 is typically 20 to 30% too narrow, by our tests."], "caution": "Some of these results are doubtful; see the notes after them.", "values": {"electron_mass_mₑ": 5.5, "electron_masses_by_direction_mₑ": {"at 6° from a": 2.5, "along b": 12, "at 6° from the normal to the ab plane": 16}, "electron_density_of_states_mass_mₑ": 4.5, "effective_density_of_conduction_states_at_300_K_per_cm3": 2.4e+20, "conduction_bottom_at": "Γ", "distance_to_the_next_conduction_band_eV": 0.0, "hole_mass_mₑ": 23, "hole_masses_by_direction_mₑ": {"at 18° from [101]": 16, "along b": 21, "at 10° from [10−1]": 45}, "hole_density_of_states_mass_mₑ": 17, "effective_density_of_valence_states_at_300_K_per_cm3": 1.8e+21, "valence_top_at": "near k = (0.13, 0, −0.25)", "distance_to_the_next_valence_band_eV": 0.0}, "structure": {"cell": {"a": 6.721, "b": 10.139, "c": 7.65, "beta": 103.99}, "sites": [["Hf", "4e", 0.2409, 0.0422, 0.4631], ["O", "4e", 0.262, 0.6319, 0.4433], ["O", "4e", 0.2479, 0.6289, 0.7912], ["O", "4e", 0.2905, 0.2463, 0.9893], ["H", "4e", 0.1152, 0.6175, 0.3911], ["H", "4e", 0.2328, 0.1959, 0.0751], ["H", "4e", 0.2683, 0.627, 0.6676], ["H", "4e", 0.2706, 0.7188, 0.8428], ["H", "4e", 0.2825, 0.1907, 0.882], ["H", "4e", 0.326, 0.5659, 0.3826], ["F", "4e", 0.0645, 0.607, 0.048], ["F", "4e", 0.1339, 0.1059, 0.2037], ["F", "4e", 0.2721, 0.0875, 0.7271], ["F", "4e", 0.482, 0.5794, 0.1123]], "relaxed_in": "r²SCAN+rVV10", "starting_structure": "a calculated one from the Materials Project"}, "ground_state": {"method": "r²SCAN+rVV10", "program": "dft", "energy_above_hull_meV_per_atom": 0, "magnetic_order": "none"}, "notes_on_the_results": {"notes": ["The valence band comes within 0.02 eV of its top at Γ too."], "on_the_method": {"known_error": "We have no test on bands as narrow as its electrons' and holes', whose masses depend strongly on the functional, and whose real carriers often hop as small polarons."}}, "run_times": {"this_property": ["r²SCAN+rVV10 single point with band energies, 6 runs (56 atoms, 20 k-points): from 8 s (bands at 1 k-point) to 1.9 min (bands at 320 k-points) on 16 vCPUs (AMD EPYC), summing to 3.9 min.", "BoltzTraP2, band interpolation and Boltzmann transport (56 atoms, 16 bands, 238 irreducible k-points): 8 s on 4 vCPUs (AMD EPYC).", "Together these used 63 vCPU-minutes."]}}